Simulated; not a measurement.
{"formula": "Y3BS2", "space_group": "Fddd", "property": "electric field gradients and quadrupole couplings", "method": {"name": "r²SCAN", "program": "dft", "known_error": "In our tests on 74 crystals, 83 quadrupole couplings of various elements lay typically 10% from the measured ones, and within 25% four times in five, though small ones can be far off."}, "notes": ["The gradients are for atoms at rest. Vzz is the tensor's principal value of largest size. A coupling is the size of eQVzz/h, for the isotope's tabulated quadrupole moment Q (Stone, IAEA, INDC(NDS)-0833, 2021). A site's number counts its element's sites in the structure's order."], "caution": "Some of these results are doubtful; see the notes after them.", "structure": {"origin_choice": 2, "cell": {"a": 7.834, "b": 11.02, "c": 23.212}, "sites": [["Y", "16e", 0.351, 0.125, 0.125], ["Y", "32h", 0.1142, 0.3633, 0.2128], ["B", "16g", 0.125, 0.125, 0.0413], ["S", "16g", 0.125, 0.125, 0.3778], ["S", "16g", 0.125, 0.125, 0.5445]], "relaxed_in": "r²SCAN", "starting_structure": "a calculated one from the Alexandria database"}, "values": {"sites": {"Y1": {"Vzz_1e21_V_per_m2": 4.45, "asymmetry": 0.38}, "Y2": {"Vzz_1e21_V_per_m2": 5.34, "asymmetry": 0.4}, "B": {"Vzz_1e21_V_per_m2": 0.06, "asymmetry": 0.71, "Vzz_axis": "along c", "isotope": "11B", "quadrupole_coupling_size_MHz": 0.057, "highest_NQR_line_MHz": 0.031}, "S1": {"Vzz_1e21_V_per_m2": -1.19, "asymmetry": 0.64, "isotope": "33S", "quadrupole_coupling_size_MHz": 1.99, "highest_NQR_line_MHz": 1.06}, "S2": {"Vzz_1e21_V_per_m2": 1.06, "asymmetry": 0.42, "isotope": "33S", "quadrupole_coupling_size_MHz": 1.77, "highest_NQR_line_MHz": 0.911}}}, "ground_state": {"method": "r²SCAN", "program": "dft", "energy_above_hull_meV_per_atom": 23, "magnetic_order": "none"}, "notes_on_the_results": {"notes": ["At B, a coarser mesh of k-points changes the gradient by 12%.", "By Löwdin's projections, B's p orbital along the axis of Vzz holds 0.93 electrons, and the two across it 0.94 each on average. These counts move charge from anions to cations, so they compare only between sites with like neighbours, and to about 0.03 electron. In our tests an imbalance of under 0.2 electron followed the gradient poorly.", "At Y1, Y2, S1 and S2, a coarser mesh of k-points may change the gradient by up to a quarter, or by 0.04 × 10²¹ V/m² where it is small.", "The remaining notes are on the crystal's structure and ground state.", "The ground state's bands, in r²SCAN, touch or overlap only slightly, and that functional can close a real gap."]}, "run_times": {"this_property": ["r²SCAN single point with electric field gradients, 2 runs (24 atoms): 15 s (189 k-points) and 17 s (384 k-points) on 16 vCPUs (AMD EPYC).", "r²SCAN single point (24 atoms, 189 k-points): 21 s on 16 vCPUs (AMD EPYC).", "Together these used 14 vCPU-minutes."]}}